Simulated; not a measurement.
{"formula": "Ca2Ir2Sn3", "space_group": "C2/m", "property": "Bader charges", "method": {"name": "r²SCAN, with Bader's analysis of the density", "program": "our DFT code", "known_error": "In our tests on over 100 crystals, our DFT code's and VASP's mean charges of an element differed by 0.01 e in the median, and by about 0.3 e at most, in perchlorates, where our DFT code's match a calculation with all the electrons."}, "notes": ["Sites are numbered by element in the order of the structure's list, and are given only where an element's atoms differ by 0.05 e or more.", "A Bader charge is not an oxidation state: in a salt it's usually smaller, and in an alloy it also counts how the atoms share the space.", "Our own script averages the atoms' charges, and gives any maximum of the density on a bond between two like atoms of a non-metal or metalloid to those atoms.", "Electrons between the atoms, as in an electride, count as an atom's unless the density has a maximum there.", "The values leave out spin–orbit coupling."], "values": {"mean_charges_e": {"Ca": 1.39, "Ir": -1.56, "Sn": 0.11}, "charges_of_unlike_sites_e": {"Sn1": 0.18, "Sn2": 0.08}, "mean_basin_volumes_Å3": {"Ca": 14.2, "Ir": 27.9, "Sn": 24.2}}, "structure": {"cell": {"a": 10.737, "b": 4.322, "c": 7.488, "beta": 115.5}, "sites": [["Ca", "4i", 0.3487, 0, 0.2105], ["Ir", "4i", 0.3714, 0, 0.7874], ["Sn", "2a", 0, 0, 0], ["Sn", "4i", 0.1323, 0, 0.4531]], "relaxed_in": "r²SCAN", "starting_structure": "a calculated one from the Alexandria database"}, "ground_state": {"method": "r²SCAN", "program": "our DFT code", "energy_above_hull_meV_per_atom": 58, "magnetic_order": "none"}, "run_times": {"this_property": ["Our DFT code, r²SCAN single point with Bader charges (7 atoms, 525 k-points): 55 s on 4 vCPUs (Intel Xeon)."]}}